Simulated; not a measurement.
{"formula": "Pd2InF8", "space_group": "C2/m", "property": "magnetic moments under pressure", "method": {"name": "r²SCAN+rVV10, from cells of slightly less and more volume with the shape and atoms relaxed, at 0 K", "program": "dft", "known_error": "In our tests of r²SCAN on three strongly magnetic metals, the net moment's fall with pressure was within 12% of the measured one in two of them, but three times too small in YFe₂, and in 29 crystals whose d ln m/d ln V was 1 or more, another meta-GGA found no magnetic order in half, and typically differed by a factor of two in the rest."}, "notes": ["The remaining notes are on the crystal's structure and ground state.", "Without a U, r²SCAN+rVV10 can turn an insulating oxide or halide with moments into a metal.", "r²SCAN+rVV10 can give a metal moments that are too large, or that the real one lacks, and can choose the wrong order."], "structure": {"cell": {"a": 8.987, "b": 6.811, "c": 4.84, "beta": 99.92}, "sites": [["Pd", "4i", 0.3722, 0, 0.7388], ["In", "2a", 0, 0, 0], ["F", "4i", 0.1511, 0, 0.726], ["F", "4i", 0.4103, 0, 0.2507], ["F", "8j", 0.129, 0.2101, 0.2479]], "relaxed_in": "r²SCAN+rVV10", "starting_structure": "a calculated one from the Alexandria database"}, "values": {"log_moment_slope_with_log_volume": 0.24, "hydrostatic_bulk_modulus_GPa": 49.0}, "ground_state": {"method": "r²SCAN+rVV10", "program": "dft", "energy_above_hull_meV_per_atom": 85, "magnetic_order": "antiferromagnetic"}, "notes_on_the_results": {"notes": ["With 2% less and more volume (steps of 0.02 in ln V), and the shape and atoms relaxed, in the same magnetic order, the pressure changes by +1.08 and −0.88 GPa, which is a bulk modulus of 49.0 GPa. Each 1% of volume changes a by 0.44%, b by 0.07% and c by 0.32%, and the angles too.", "The integral of the spin density's size, which is 0.09 μB per atom, changes by −0.53% when squeezed and by +0.45% when stretched, so d ln m/d ln V is 0.24."]}, "run_times": {"this_property": ["r²SCAN+rVV10 relaxation in a fixed cell, 9 runs (22 atoms, 320 k-points, spin-polarised): from 36 s (1 step) to 2.1 min (6 steps) on 16 vCPUs, summing to 13 min."]}}